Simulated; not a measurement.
{"material": "amorphous SiO₂/largely crystalline HfO₂ with an oxide layer of 75% Ta and 25% Y", "family": "dipole layers between amorphous silica and largely crystalline hafnia", "design": {"dopant": "Ta", "codopant": "Y", "share": 25}, "added_cations_1e14_per_cm2": {"Ta": 5.44, "Y": 1.81}, "method": "Learned potentials made this structure. NEP89 quenched the two films, and PET-MAD relaxed them, and then, with every mass set to 25 u, melted the middle of the stack at 5000 K, held it at 3200 K for 4.5 ps, cooled it to 1400 K in 9 ps and then to 100 K, and relaxed it. r²SCAN at 500 eV (PAW, Γ point, dipole correction) then relaxed it for up to 12 steps, towards 0.12 eV/Å. Atoms tagged 0 stayed where the potentials put them, and those tagged 2 moved as one body. The undoped stacks' and crystalline oxides' values were calculated beforehand in the DFT code, with the same PAW files. A threshold shift is the vacuum step of a blank, which is the same stack with a layer of HfO₂, less this stack's.", "check_against_measurements": "This method missed its check: for six elements, differences between mean shifts were 0.32 V off, where 0.25 was allowed and predicting no change gives 0.44. That supports a large change's direction, and not its size. The other quantities are unchecked. Measured with Y alone, in other stacks: −0.14 V for 0.1 nm of its oxide, and −0.22 V for 0.7 nm (Zheng et al., IEEE Transactions on Electron Devices, 2022).", "limits": "There is no silicon channel, gate metal or fixed charge, and the layer was put at the interface by hand. The potentials have no explicit long-range electrostatics. PET-MAD's energies favour large dipoles more than r²SCAN's do, so it probably exaggerates differences between layers. The slab's free faces can set its gap. The melt's height is fixed by an assumed volume for each oxide, which the added thickness mostly repeats.", "note": "This is one small glass. Its step scatters from glass to glass by 0.6 to 1.2 V, depending on the layer, so only the mean of many is a prediction. A state's shares are as the DFT code divides it among the atoms, and another division would give other shares.", "zero_of_the_shifts": "The blank only adds HfO₂ to HfO₂, which should shift nothing, yet its vacuum step lies 0.26 ± 0.05 V from that of the stack with no layer, for an unknown cause. So the zero of these shifts is unsure by about that much, and those from the blank were mostly more negative than the measured ones. This layer's mean shift is negative from the blank and positive from the stack with no layer, so the calculation doesn't show which way it moves a threshold.", "threshold_shift_of_all_cells_V": {"mean": -0.207, "standard_error": 0.069, "cells": 126, "mean_from_the_stack_with_no_layer": 0.056}, "r2SCAN": {"vacuum_step_hafnia_less_silica_eV": -1.447, "slab_gap_eV": 4.347, "highest_filled_state_shares": {"O": 0.95, "Si": 0.0, "Hf": 0.04, "Ta": 0.0, "Y": 0.0}, "lowest_empty_state_shares": {"O": 0.37, "Si": 0.01, "Hf": 0.23, "Ta": 0.38, "Y": 0.02}, "threshold_shift_V": -0.33, "largest_force_left_eV_per_angstrom": 0.113, "dopants": {"Ta": {"effective_coordination_number": 5.0, "oxygen_bond_angstrom": 1.94, "share_of_its_oxygens_on_Si": 0.25, "share_of_its_oxygens_on_Hf": 0.57}, "Y": {"effective_coordination_number": 4.99, "oxygen_bond_angstrom": 2.245, "share_of_its_oxygens_on_Si": 0.27, "share_of_its_oxygens_on_Hf": 0.45}}, "Si_O_Si_bridges": 42, "oxygens_on_one_Si": 12, "O_O_bonds": 0}, "structure_from_the_learned_potentials": {"cell_angstrom": [10.5, 10.5, 30.0], "elements": "O O Si O Si Si Si O O O O Si O O O O O O O Si O Si O Si O Si Si O O Si O Si O O O O O Si O O Si O Si Si O O Si O O O O Si Si O O O Si O Si O O O O O O O O Si O Si Si O O O O O Hf O O Hf Hf Hf O O Hf O O O O O Hf O O Hf Hf Hf Hf O O O O O Hf O Hf O O O Hf O O O O O O O Hf Hf Hf Hf Hf O Hf Hf O O O O O O Hf O O Hf O O O Hf O O Hf O O O O O Ta O O Y Ta O O O Ta Ta O O O O O Y O O Ta O Ta O O O", "tags": "10101110010010010110101010010010010000111011101000000100111001110110001011212111111121122221121212111121122121122222111111212111111121111221111111111111111111111111111111", "positions_angstrom": [[6.138, 8.196, 9.86], [4.858, 1.587, 7.621], [5.1, 7.017, 9.451], [4.294, 5.002, 6.699], [0.365, 3.322, 11.474], [2.949, 1.458, 11.54], [4.754, 7.037, 12.316], [9.667, 4.363, 6.104], [8.791, 8.791, 8.247], [3.415, 1.24, 9.992], [9.619, 6.216, 7.767], [8.195, 3.984, 6.725], [8.512, 5.081, 10.539], [8.882, 0.385, 5.152], [7.023, 5.058, 6.368], [9.934, 2.88, 10.228], [2.601, 3.229, 5.888], [6.391, 0.131, 10.765], [7.36, 2.544, 10.335], [2.325, 1.642, 5.989], [7.595, 9.722, 17.036], [7.65, 1.052, 5.998], [4.4, 6.48, 10.817], [9.894, 7.629, 8.504], [4.043, 2.673, 17.744], [5.708, 5.776, 6.956], [1.197, 8.036, 6.228], [0.514, 4.937, 11.282], [0.794, 8.129, 7.825], [0.125, 5.529, 6.673], [4.957, 4.115, 13.806], [8.999, 10.402, 8.253], [2.305, 1.253, 7.592], [5.456, 0.8, 16.208], [0.942, 1.291, 5.246], [7.701, 0.554, 7.55], [5.988, 5.991, 8.544], [3.509, 1.893, 8.498], [7.735, 8.788, 11.976], [9.446, 6.592, 12.54], [4.779, 2.476, 13.781], [0.524, 9.231, 5.375], [6.385, 4.885, 13.531], [6.353, 9.073, 11.21], [1.821, 2.625, 11.525], [8.339, 3.732, 8.321], [2.182, 6.614, 14.151], [3.242, 3.494, 8.508], [4.696, 9.592, 7.064], [5.389, 7.23, 6.295], [7.774, 2.646, 5.946], [4.857, 0.524, 6.363], [4.173, 8.086, 6.972], [7.498, 3.923, 12.896], [3.883, 7.493, 8.466], [3.593, 0.827, 5.38], [8.506, 3.603, 9.881], [3.012, 9.61, 15.348], [9.764, 5.98, 11.098], [1.544, 5.079, 7.333], [6.196, 0.616, 5.465], [10.167, 2.85, 12.874], [4.236, 1.996, 12.343], [10.05, 7.234, 10.078], [0.556, 6.672, 5.607], [8.913, 0.381, 9.795], [5.387, 8.082, 15.775], [10.387, 0.167, 5.732], [2.803, 8.039, 6.112], [2.924, 4.26, 7.103], [7.747, 1.022, 10.746], [10.269, 0.291, 7.343], [10.163, 10.414, 19.677], [8.508, 1.05, 22.002], [6.122, 4.546, 23.024], [4.134, 9.815, 17.835], [1.847, 6.292, 24.001], [7.264, 2.707, 20.434], [2.74, 9.814, 22.109], [0.47, 3.719, 18.431], [3.663, 7.991, 16.822], [3.446, 0.784, 16.471], [6.826, 5.21, 15.051], [8.577, 8.035, 21.983], [9.532, 1.043, 23.778], [0.92, 8.341, 20.52], [9.01, 1.326, 17.77], [6.12, 1.045, 23.031], [8.318, 2.793, 24.125], [3.176, 8.044, 23.962], [7.01, 6.298, 22.406], [9.015, 4.469, 17.957], [3.854, 4.663, 20.053], [1.847, 9.789, 24.004], [4.03, 8.034, 22.135], [7.01, 2.794, 22.406], [2.19, 9.506, 19.579], [8.316, 6.288, 24.121], [1.908, 2.843, 19.52], [1.21, 0.968, 15.026], [7.297, 6.222, 17.163], [3.826, 8.328, 20.042], [9.534, 4.544, 23.766], [0.998, 5.548, 18.088], [0.12, 0.534, 16.76], [3.172, 1.041, 23.952], [0.095, 2.786, 23.062], [9.468, 7.737, 18.4], [7.01, 9.795, 22.409], [8.444, 4.543, 21.956], [2.793, 6.307, 22.207], [8.315, 9.789, 24.131], [0.094, 6.291, 23.065], [0.094, 9.789, 23.074], [6.119, 8.045, 23.032], [0.807, 4.539, 24.838], [4.074, 4.577, 22.176], [4.106, 1.033, 22.197], [5.372, 6.258, 19.378], [8.039, 4.399, 19.778], [0.441, 7.253, 17.152], [7.085, 3.108, 16.618], [9.532, 8.044, 23.774], [9.519, 8.591, 20.157], [3.174, 4.545, 23.95], [7.326, 6.238, 20.341], [3.732, 0.834, 20.051], [9.659, 3.016, 19.841], [5.125, 6.351, 21.462], [5.007, 2.762, 21.387], [5.54, 9.828, 19.363], [5.217, 9.825, 21.45], [0.806, 1.044, 24.848], [8.564, 1.187, 19.787], [1.328, 7.916, 13.618], [0.713, 2.724, 16.766], [6.069, 8.064, 18.563], [1.846, 2.79, 23.999], [0.806, 8.038, 24.846], [7.552, 9.779, 20.347], [9.045, 8.326, 13.317], [4.339, 6.192, 17.595], [9.821, 6.104, 15.838], [2.768, 2.792, 22.166], [1.652, 5.131, 14.006], [2.287, 6.935, 15.763], [7.045, 8.017, 16.542], [8.03, 8.001, 14.944], [6.114, 6.247, 12.735], [5.288, 4.352, 16.745], [8.465, 4.907, 16.183], [5.116, 8.626, 12.188], [2.374, 0.177, 12.431], [1.809, 0.424, 17.816], [8.218, 2.289, 13.701], [7.183, 1.169, 16.762], [3.626, 6.792, 13.414], [0.222, 9.166, 16.065], [10.267, 9.906, 13.317], [2.015, 8.229, 18.044], [6.175, 4.51, 18.805], [0.974, 3.261, 14.669], [3.64, 2.238, 14.93], [6.297, 1.919, 13.965], [1.515, 9.848, 13.948], [8.324, 1.098, 12.258], [3.702, 2.798, 19.589], [6.594, 0.977, 18.68], [8.491, 1.077, 15.196], [9.187, 3.587, 14.992]]}, "structure_after_r2SCAN": {"cell_angstrom": [10.5, 10.5, 30.0], "elements": "O O Si O Si Si Si O O O O Si O O O O O O O Si O Si O Si O Si Si O O Si O Si O O O O O Si O O Si O Si Si O O Si O O O O Si Si O O O Si O Si O O O O O O O O Si O Si Si O O O O O Hf O O Hf Hf Hf O O Hf O O O O O Hf O O Hf Hf Hf Hf O O O O O Hf O Hf O O O Hf O O O O O O O Hf Hf Hf Hf Hf O Hf Hf O O O O O O Hf O O Hf O O O Hf O O Hf O O O O O Ta O O Y Ta O O O Ta Ta O O O O O Y O O Ta O Ta O O O", "tags": "10101110010010010110101010010010010000111011101000000100111001110110001011212111111121122221121212111121122121122222111111212111111121111221111111111111111111111111111111", "positions_angstrom": [[6.146, 8.343, 9.687], [4.858, 1.587, 7.621], [5.147, 7.084, 9.422], [4.294, 5.002, 6.699], [0.629, 3.488, 11.363], [3.182, 1.643, 11.578], [5.073, 7.226, 12.286], [9.667, 4.363, 6.104], [8.791, 8.791, 8.247], [3.495, 1.282, 10.01], [9.619, 6.216, 7.767], [8.195, 3.984, 6.725], [8.737, 5.199, 10.495], [8.882, 0.385, 5.152], [7.023, 5.058, 6.368], [10.213, 3.06, 10.095], [2.601, 3.229, 5.888], [6.522, 0.316, 10.657], [7.63, 2.69, 10.467], [2.325, 1.642, 5.989], [8.364, 10.279, 16.97], [7.65, 1.052, 5.998], [4.569, 6.6, 10.86], [9.894, 7.629, 8.504], [4.577, 3.255, 17.725], [5.708, 5.776, 6.956], [1.197, 8.036, 6.228], [0.727, 5.11, 11.272], [0.794, 8.129, 7.825], [0.125, 5.529, 6.673], [5.347, 4.419, 13.644], [8.999, 10.402, 8.253], [2.305, 1.253, 7.592], [5.944, 1.246, 16.251], [0.942, 1.291, 5.246], [7.701, 0.554, 7.55], [5.988, 5.991, 8.544], [3.509, 1.893, 8.498], [7.924, 8.925, 11.635], [9.675, 6.782, 12.546], [5.123, 2.792, 13.651], [0.524, 9.231, 5.375], [6.775, 5.194, 13.444], [6.478, 9.237, 11.003], [2.108, 2.877, 11.509], [8.339, 3.732, 8.321], [2.646, 6.882, 14.204], [3.242, 3.494, 8.508], [4.696, 9.592, 7.064], [5.389, 7.23, 6.295], [7.774, 2.646, 5.946], [4.857, 0.524, 6.363], [4.173, 8.086, 6.972], [7.894, 4.222, 12.838], [3.883, 7.493, 8.466], [3.593, 0.827, 5.38], [8.723, 3.715, 9.854], [3.478, 10.058, 15.393], [9.948, 6.111, 11.115], [1.544, 5.079, 7.333], [6.196, 0.616, 5.465], [10.407, 2.992, 12.747], [4.526, 2.255, 12.247], [10.167, 7.346, 10.073], [0.556, 6.672, 5.607], [9.038, 0.474, 9.763], [5.962, 8.753, 15.839], [10.387, 0.167, 5.732], [2.803, 8.039, 6.112], [2.924, 4.26, 7.103], [7.927, 1.127, 10.767], [10.269, 0.291, 7.343], [10.551, 10.9, 19.136], [9.162, 1.64, 21.916], [6.764, 5.139, 22.966], [4.61, 10.28, 17.871], [2.49, 6.885, 23.943], [7.833, 3.318, 20.358], [3.382, 10.384, 22.08], [0.964, 4.152, 18.331], [4.154, 8.518, 16.716], [3.931, 1.24, 16.423], [7.227, 5.603, 14.943], [9.218, 8.632, 21.923], [10.175, 1.637, 23.721], [1.415, 9.071, 20.434], [9.471, 2.096, 17.672], [6.763, 1.639, 22.973], [8.961, 3.386, 24.067], [3.819, 8.637, 23.904], [7.652, 6.891, 22.348], [9.521, 4.958, 17.83], [4.423, 5.218, 20.017], [2.49, 10.383, 23.946], [4.68, 8.618, 22.11], [7.653, 3.388, 22.348], [2.833, 10.011, 19.439], [8.959, 6.881, 24.063], [2.425, 3.356, 19.455], [1.455, 1.301, 15.035], [7.793, 6.743, 17.002], [4.464, 8.837, 20.007], [10.176, 5.137, 23.708], [1.534, 5.974, 18.08], [0.546, 0.941, 16.912], [3.815, 1.635, 23.894], [0.738, 3.379, 23.004], [10.01, 8.133, 18.327], [7.653, 10.389, 22.351], [9.079, 5.137, 21.895], [3.42, 6.903, 22.159], [8.958, 10.383, 24.074], [0.737, 6.884, 23.007], [0.737, 10.383, 23.016], [6.762, 8.639, 22.975], [1.45, 5.132, 24.78], [4.712, 5.16, 22.122], [4.741, 1.617, 22.147], [5.968, 6.898, 19.342], [8.63, 5.002, 19.692], [0.997, 7.616, 17.096], [7.519, 3.618, 16.574], [10.175, 8.637, 23.716], [10.022, 9.14, 19.991], [3.817, 5.139, 23.892], [7.969, 6.857, 20.285], [4.337, 1.394, 20.008], [10.217, 3.571, 19.809], [5.758, 6.921, 21.427], [5.624, 3.346, 21.369], [6.088, 10.385, 19.337], [5.839, 10.4, 21.414], [1.449, 1.637, 24.79], [9.076, 1.773, 19.679], [1.867, 8.194, 13.644], [1.249, 3.089, 16.712], [6.752, 8.667, 18.548], [2.489, 3.384, 23.941], [1.448, 8.631, 24.788], [8.161, 10.365, 20.316], [9.203, 8.61, 13.052], [4.926, 6.805, 17.591], [10.326, 6.553, 15.759], [3.376, 3.373, 22.102], [2.076, 5.413, 14.073], [2.806, 7.268, 15.797], [7.636, 8.591, 16.528], [8.44, 8.469, 14.818], [6.519, 6.524, 12.579], [5.795, 4.945, 16.76], [8.94, 5.366, 16.041], [5.332, 8.821, 12.085], [2.608, 0.473, 12.566], [2.342, 0.887, 17.808], [8.552, 2.55, 13.559], [7.68, 1.711, 16.71], [4.136, 6.971, 13.549], [0.796, 9.573, 15.98], [10.558, 10.032, 13.238], [2.545, 8.664, 17.998], [6.759, 5.146, 18.772], [1.291, 3.526, 14.559], [4.017, 2.558, 14.831], [6.631, 2.224, 13.865], [1.706, 10.092, 14.105], [8.529, 1.138, 12.275], [4.219, 3.365, 19.559], [7.148, 1.49, 18.648], [8.879, 1.536, 15.127], [9.589, 4.005, 14.885]]}, "run_times": ["melt and quench of 2 cells with the learned potential PET-MAD, 64 runs (170 atoms): 2,291 to 6,774 s each on 4 vCPUs (AMD EPYC, Intel Xeon).", "r²SCAN relaxation, 128 runs (170 atoms): 118 to 1,296 s each on 16 vCPUs (AMD EPYC, Intel Xeon).", "HSE06 single point, 4 runs (170 atoms): 442 to 1,157 s each on 16 vCPUs (AMD EPYC)."]}